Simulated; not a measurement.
{"formula": "C7H8IN", "space_group": "P2_12_12_1", "property": "band gap", "method": {"name": "HSE06, without phonons or spin–orbit coupling, but for the values that name the coupling", "program": "dft", "known_error": "In our tests on crystals of molecules or rare-gas atoms, HSE06's gap was 2 to 4.6 eV narrower than our G₀W₀'s and 3.8 narrower than one measured band gap, though 0.3 above one edge of absorption."}, "notes": ["HSE06's band edges were sought on its k-mesh, at points where the ground state's bands lie at or near their edges, and where its own levels pointed to a narrower gap. So a place that symmetry doesn't fix is usually taken from those bands, and is only rough.", "The change that spin–orbit coupling makes to the gap is from HSE06 made self-consistent with it.", "Coordinates of k are in the reciprocal axes of the conventional cell."], "values": {"band_gap_eV": 4.16, "gap_type": "indirect", "valence_top_at": "Γ", "conduction_bottom_at": "near k = (0.33, 0.33, 0)", "least_direct_gap_eV": 4.26, "least_direct_gap_at": "Γ", "band_gap_with_spin_orbit_eV": 4.15, "least_direct_gap_with_spin_orbit_eV": 4.25}, "structure": {"cell": {"a": 5.492, "b": 8.691, "c": 15.306}, "sites": [["C", "4a", 0.0292, 0.0042, 0.4226], ["C", "4a", 0.0228, 0.6374, 0.9329], ["C", "4a", 0.0477, 0.5194, 0.3994], ["C", "4a", 0.1081, 0.5324, 0.9944], ["C", "4a", 0.1344, 0.4146, 0.3384], ["C", "4a", 0.1491, 0.6623, 0.8555], ["C", "4a", 0.1743, 0.5478, 0.4771], ["H", "4a", 0.0774, 0.1985, 0.9774], ["H", "4a", 0.0326, 0.3942, 0.2788], ["H", "4a", 0.048, 0.8811, 0.4091], ["H", "4a", 0.121, 0.0804, 0.1132], ["H", "4a", 0.0636, 0.5557, 0.1336], ["H", "4a", 0.1457, 0.1982, 0.5539], ["H", "4a", 0.2104, 0.0546, 0.4261], ["H", "4a", 0.1267, 0.6436, 0.598], ["N", "4a", 0.0953, 0.662, 0.5338], ["I", "4a", 0.0049, 0.8172, 0.7633]], "relaxed_in": "r²SCAN+rVV10", "starting_structure": "a measured one from the Crystallography Open Database"}, "ground_state": {"method": "r²SCAN+rVV10", "program": "dft", "energy_above_hull_meV_per_atom": 202, "band_gap_eV": 3.36, "band_gap_with_spin_orbit_eV": 3.35, "magnetic_order": "none"}, "notes_on_the_results": {"notes": ["The remaining notes are on the crystal's structure and ground state.", "Its volume ends 7% smaller than in the measured structure from which it began. The calculation leaves out thermal and zero-point expansion."]}, "run_times": {"this_property": ["HSE06 single point with band energies (68 atoms, 8 k-points, bands at 5 k-points): 71 s on 32 vCPUs (Intel Xeon).", "HSE06 single point with band energies (68 atoms, 6 k-points, bands at 1 k-point): 29 s on 16 vCPUs (AMD EPYC).", "HSE06+SOC single point with band energies (68 atoms, 6 k-points, bands at 1 k-point): 2.8 min on 32 vCPUs (Intel Xeon).", "Together these used 2.3 vCPU-hours."]}}